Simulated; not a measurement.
{"formula": "Sc3Rh4Bi", "space_group": "R-3m", "property": "Bader charges", "method": {"name": "r²SCAN, with Bader's analysis of the density", "program": "our DFT code", "known_error": "In our tests on over 100 crystals, our DFT code's and VASP's mean charges of an element differed by 0.01 e in the median, and by about 0.3 e at most, in perchlorates, where our DFT code's match a calculation with all the electrons."}, "notes": ["Sites are numbered by element in the order of the structure's list, and are given only where an element's atoms differ by 0.05 e or more.", "A Bader charge is not an oxidation state: in a salt it's usually smaller, and in an alloy it also counts how the atoms share the space.", "Our own script averages the atoms' charges, and gives any maximum of the density on a bond between two like atoms of a non-metal or metalloid to those atoms.", "Electrons between the atoms, as in an electride, count as an atom's unless the density has a maximum there.", "The values leave out spin–orbit coupling."], "structure": {"cell": {"a": 4.535, "c": 23.052}, "sites": [["Sc", "3a", 0, 0, 0], ["Sc", "6c", 0, 0, 0.2497], ["Rh", "6c", 0, 0, 0.1143], ["Rh", "6c", 0, 0, 0.3714], ["Bi", "3b", 0, 0, 0.5]], "relaxed_in": "r²SCAN", "starting_structure": "a calculated one from the Alexandria database"}, "values": {"mean_charges_e": {"Sc": 1.58, "Rh": -1.17, "Bi": -0.04}, "charges_of_unlike_sites_e": {"Rh1": -1.12, "Rh2": -1.22}, "mean_basin_volumes_Å3": {"Sc": 10.0, "Rh": 21.1, "Bi": 22.3}}, "ground_state": {"method": "r²SCAN", "program": "our DFT code", "energy_above_hull_meV_per_atom": 41, "magnetic_order": "none"}, "run_times": {"this_property": ["Our DFT code, r²SCAN single point with Bader charges (8 atoms, 864 k-points): 23 s on 4 vCPUs (AMD EPYC)."]}}